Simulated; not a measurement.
{"formula": "NaTlIn2Br8", "space_group": "R32", "property": "Bader charges", "method": {"name": "r²SCAN+rVV10, with Bader's analysis of the density", "program": "our DFT code", "known_error": "In our tests on over 100 crystals, our DFT code's and VASP's mean charges of an element differed by 0.01 e in the median, and by about 0.3 e at most, in perchlorates, where our DFT code's match a calculation with all the electrons."}, "notes": ["A Bader charge is not an oxidation state: in a salt it's usually smaller, and in an alloy it also counts how the atoms share the space.", "Our own script averages the atoms' charges, and gives any maximum of the density on a bond between two like atoms of a non-metal or metalloid to those atoms.", "The values leave out spin–orbit coupling.", "The remaining notes are on the crystal's structure and ground state.", "Without spin–orbit coupling, the gap in r²SCAN+rVV10 of a halide of Tl or Pb is typically about 10% too narrow.", "With spin–orbit coupling a gap in r²SCAN+rVV10 is usually too narrow, so it needn't be nearer the real one than the gap without."], "structure": {"cell": {"a": 6.791, "c": 30.39}, "sites": [["Na", "3a", 0, 0, 0], ["Tl", "3b", 0, 0, 0.5], ["In", "6c", 0, 0, 0.2451], ["Br", "6c", 0, 0, 0.1625], ["Br", "18f", 0.0101, 0.3132, 0.6031]], "relaxed_in": "r²SCAN+rVV10", "starting_structure": "a calculated one from the Alexandria database"}, "values": {"mean_charges_e": {"Na": 0.89, "Tl": 0.79, "In": 1.45, "Br": -0.57}, "mean_basin_volumes_Å3": {"Na": 10.5, "Tl": 36.3, "In": 18.8, "Br": 39.2}}, "ground_state": {"method": "r²SCAN+rVV10", "program": "our DFT code", "energy_above_hull_meV_per_atom": 62, "magnetic_order": "none"}, "run_times": {"this_property": ["Our DFT code, r²SCAN+rVV10 single point with Bader charges (12 atoms, 108 k-points): 57 s on 4 vCPUs (Intel Xeon)."]}}